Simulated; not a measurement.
{"formula": "Sr2CoRhIn4", "space_group": "Amm2", "property": "electric field gradients and quadrupole couplings", "method": {"name": "r²SCAN", "program": "dft", "known_error": "In our tests on 74 crystals, none a known magnet or with a U, 83 quadrupole couplings lay typically 10% from the measured ones, but small ones can be far off, and in four salts with nearly degenerate d orbitals Fe's Mössbauer splittings were mostly 1.6 to 3 times too large."}, "notes": ["The gradients are for atoms at rest. Vzz is the tensor's principal value of largest size. A coupling is the size of eQVzz/h, for the isotope's tabulated quadrupole moment Q (Stone, IAEA, INDC(NDS)-0833, 2021). A site's number counts its element's sites in the structure's order.", "Spin–orbit coupling is left out, which can move the gradients at and beside In. In our tests it moved some heavy elements' by next to nothing, and Bi's in Bi₂Se₃ by over half.", "The gradients are those of the magnetic state, whose order, uneven filling of the orbitals or slight distortion can give a site a gradient or an asymmetry that the structure's symmetry forbids. Where it makes a site's atoms differ, the largest is given. An NQR line leaves out the hyperfine field of that order, which would split it.", "The remaining notes are on the crystal's structure and ground state.", "r²SCAN puts the magnetic metals Cr, Fe and Co too low in energy beside many of their compounds, so one that has been made can seem unstable, most of all where that element is among its competing phases.", "r²SCAN can give a metal moments that are too large, or that the real one lacks, and can choose the wrong order."], "caution": "Some of these results are doubtful; see the notes after them.", "values": {"sites": {"Sr1": {"Vzz_1e21_V_per_m2": 4.74, "asymmetry": 0.77, "isotope": "87Sr", "quadrupole_coupling_size_MHz": 35.0, "highest_NQR_line_MHz": 5.54}, "Sr2": {"Vzz_1e21_V_per_m2": -5.23, "asymmetry": 0.93, "isotope": "87Sr", "quadrupole_coupling_size_MHz": 38.6, "highest_NQR_line_MHz": 5.96}, "Co": {"Vzz_1e21_V_per_m2": 2.67, "asymmetry": 0.2, "isotope": "59Co", "quadrupole_coupling_size_MHz": 27.2, "highest_NQR_line_MHz": 5.8}, "Rh": {"Vzz_1e21_V_per_m2": 4.07, "asymmetry": 0.23}, "In1": {"Vzz_1e21_V_per_m2": 8.58, "asymmetry": 0.5, "Vzz_axis": "along c", "isotope": "115In", "quadrupole_coupling_size_MHz": 160, "highest_NQR_line_MHz": 26.1}, "In2": {"Vzz_1e21_V_per_m2": 12.4, "asymmetry": 0.28, "Vzz_axis": "along c", "isotope": "115In", "quadrupole_coupling_size_MHz": 232, "highest_NQR_line_MHz": 38.4}}}, "structure": {"cell": {"a": 7.91, "b": 4.373, "c": 11.272}, "sites": [["Sr", "2a", 0, 0, 0], ["Sr", "2b", 0.5, 0, 0.113], ["Co", "2a", 0, 0, 0.2785], ["Rh", "2b", 0.5, 0, 0.8382], ["In", "4c", 0.1941, 0, 0.7157], ["In", "4c", 0.305, 0, 0.3968]], "relaxed_in": "r²SCAN", "starting_structure": "a calculated one from the Open Quantum Materials Database"}, "ground_state": {"method": "r²SCAN", "program": "dft", "energy_above_hull_meV_per_atom": 130, "magnetic_order": "ferromagnetic"}, "notes_on_the_results": {"notes": ["By Löwdin's projections, In1's p orbital along the axis of Vzz holds 0.70 electrons, and the two across it 0.76 each on average; In2's p orbital along the axis of Vzz holds 0.65 electrons, and the two across it 0.74 each on average. These counts move charge from anions to cations, so they compare only between sites with like neighbours, and to about 0.03 electron. In our tests an imbalance of under 0.2 electron followed the gradient poorly.", "At Sr1, Sr2, Co and Rh, a coarser mesh of k-points may change the gradient by up to a quarter, or by 0.04 × 10²¹ V/m² where it is small.", "Where the asymmetry is near 1, Vzz's sign and axis say little."]}, "run_times": {"this_property": ["r²SCAN single point with electric field gradients, 2 runs (8 atoms, spin-polarised): 1.9 min (960 k-points) and 3.9 min (2,160 k-points) on 16 vCPUs (Intel Xeon).", "r²SCAN single point (8 atoms, 640 k-points, spin-polarised): 2.4 min on 16 vCPUs (Intel Xeon).", "Together these used 2.2 vCPU-hours."]}}